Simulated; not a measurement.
{"formula": "KNaTeO3", "space_group": "P-3", "property": "refractive index and optical absorption", "method": {"name": "r²SCAN by independent particles, moved to HSE06's gap, without excitons, local fields, phonons or spin–orbit coupling", "program": "dft", "known_error": "In our tests on 54 crystals with direct gaps over 1.2 eV, it missed the refractive index measured below the gap by 3% on average, while Abbe numbers were about a quarter too high, and absorption near the edge was often only half the measured."}, "notes": ["Local fields, which are strong in a molecule or a molecular ion, would lower the index most along its bonds, and can halve the birefringence. If p, d or f levels of Te form a band edge, spin–orbit coupling mixes them, which can brighten a weak or forbidden transition, though not one that parity forbids, and can shrink the spread between polarisations.", "Coordinates of k are in the reciprocal axes of the conventional cell.", "The remaining notes are on the crystal's structure and ground state.", "The gap in r²SCAN is typically 20 to 30% too narrow, by our tests."], "structure": {"cell": {"a": 6.032, "c": 6.81}, "sites": [["K", "1a", 0, 0, 0], ["K", "1b", 0, 0, 0.5], ["Na", "2d", "1/3", "2/3", 0.1138], ["Te", "2d", "1/3", "2/3", 0.6455], ["O", "6g", 0.0625, 0.3899, 0.7723]], "relaxed_in": "r²SCAN", "starting_structure": "a calculated one, made by putting other elements into a structure from the Materials Project or the Crystallography Open Database and relaxing it with the learned potential PET-OMat"}, "values": {"refractive_index_at_long_wavelengths": 1.74, "electronic_permittivity": 3.04, "refractive_index_at_589_nm": 1.78, "refractive_index_at_589_nm_by_polarisation": {"across c": 1.82, "along c": 1.7}, "birefringence_at_long_wavelengths": 0.104, "birefringence_at_589_nm": 0.116, "abbe_number": 28, "onset_of_direct_absorption_at_1_per_μm_eV": 5.0, "onset_above_band_gap_eV": 0.31, "onset_of_direct_absorption_at_10_per_μm_eV": 5.11, "direct_absorption_at_589_nm_per_μm": 0, "efficiency_of_an_ideal_solar_cell_0.5_μm_thick_by_direct_absorption_percent": 0.0}, "ground_state": {"method": "r²SCAN", "program": "dft", "energy_above_hull_meV_per_atom": 42, "magnetic_order": "none"}, "notes_on_the_results": {"notes": ["Every transition is moved up by 0.83 eV, which makes the least direct gap 5.00 eV, as in HSE06. The band gap in HSE06 is 4.69 eV, and without phonons nothing is absorbed between the two.", "The transition across r²SCAN's least direct gap, at a point near k = (0.3, 0.31, 0.27), is weak: its Kane energy 2|p|²/m is 0.35 eV, as a mean over polarisations (0.53 across c and 0.00 along c). The first transition at that point whose mean Kane energy is 1 eV or more lies 0.91 eV higher.", "Some polarisation reaches 1 per μm at 5.00 eV, and at 5.14 eV all of them do, a spread of 0.14 eV. By axis, it is first reached at 5.00 eV across c and 5.14 eV along c.", "Up to 12 eV, the mean ε₂, smoothed by 0.1 eV, has peaks of 3.1 at 6.0 eV, 3.6 at 7.0 eV, 3.4 at 9.1 eV and 2.5 at 10.8 eV.", "The onsets share the error of HSE06's gap. In our tests on crystals other than halides to which it gave 4 to 6 eV, HSE06 missed 14 measured band gaps by 0.4 eV on average, nearly always too narrow, and 28 edges of absorption by as much, either way."]}, "run_times": {"this_property": ["HSE06 single point with band energies (12 atoms, 3×3×3 k-mesh, bands at 5 k-points): 16 s on 16 vCPUs (AMD EPYC).", "r²SCAN single point with independent-particle optics (12 atoms, 81 k-points, 95 bands, k·p interpolation between the k-points): 54 s on 4 vCPUs (Intel Xeon).", "r²SCAN single point with independent-particle optics (12 atoms, 81 k-points, 1 k-point for the optics, 24 empty bands): 18 s on 4 vCPUs (Intel Xeon).", "Together these used 9.1 vCPU-minutes."]}}